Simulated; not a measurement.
{"material": "amorphous SiO₂/largely crystalline HfO₂ with an oxide layer of 75% In and 25% Lu", "family": "dipole layers between amorphous silica and largely crystalline hafnia", "design": {"dopant": "In", "codopant": "Lu", "share": 25}, "added_cations_1e14_per_cm2": {"In": 5.44, "Lu": 1.81}, "method": "Learned potentials made this structure. NEP89 quenched the two films, and PET-MAD relaxed them, and then, with every mass set to 25 u, melted the middle of the stack at 5000 K, held it at 3200 K for 4.5 ps, cooled it to 1400 K in 9 ps and then to 100 K, and relaxed it. r²SCAN at 500 eV (PAW, Γ point, dipole correction) then relaxed it for up to 12 steps, towards 0.12 eV/Å. Atoms tagged 0 stayed where the potentials put them, and those tagged 2 moved as one body. The undoped stacks' and crystalline oxides' values were calculated beforehand in the DFT code, with the same PAW files. A threshold shift is the vacuum step of a blank, which is the same stack with a layer of HfO₂, less this stack's.", "check_against_measurements": "This method missed its check: for six elements, differences between mean shifts were 0.32 V off, where 0.25 was allowed and predicting no change gives 0.44. That supports a large change's direction, and not its size. The other quantities are unchecked. No measured shift was compared for In. No measured shift was compared for Lu.", "limits": "There is no silicon channel, gate metal or fixed charge, and the layer was put at the interface by hand. The potentials have no explicit long-range electrostatics. PET-MAD's energies favour large dipoles more than r²SCAN's do, so it probably exaggerates differences between layers. The slab's free faces can set its gap. The melt's height is fixed by an assumed volume for each oxide, which the added thickness mostly repeats.", "note": "This is one small glass. Its step scatters from glass to glass by 0.6 to 1.2 V, depending on the layer, so only the mean of many is a prediction. A state's shares are as the DFT code divides it among the atoms, and another division would give other shares.", "zero_of_the_shifts": "The blank only adds HfO₂ to HfO₂, which should shift nothing, yet its vacuum step lies 0.26 ± 0.05 V from that of the stack with no layer, for an unknown cause. So the zero of these shifts is unsure by about that much, and those from the blank were mostly more negative than the measured ones. This layer's mean shift is negative from the blank and positive from the stack with no layer, so the calculation doesn't show which way it moves a threshold.", "threshold_shift_of_all_cells_V": {"mean": -0.205, "standard_error": 0.072, "cells": 127, "mean_from_the_stack_with_no_layer": 0.057}, "r2SCAN": {"vacuum_step_hafnia_less_silica_eV": -1.435, "slab_gap_eV": 3.111, "highest_filled_state_shares": {"O": 0.86, "Si": 0.02, "Hf": 0.01, "Lu": 0.11, "In": 0.01}, "lowest_empty_state_shares": {"O": 0.53, "Si": 0.04, "Hf": 0.03, "Lu": 0.01, "In": 0.39}, "threshold_shift_V": 0.428, "largest_force_left_eV_per_angstrom": 0.095, "dopants": {"In": {"effective_coordination_number": 5.13, "oxygen_bond_angstrom": 2.145, "share_of_its_oxygens_on_Si": 0.33, "share_of_its_oxygens_on_Hf": 0.7}, "Lu": {"effective_coordination_number": 4.97, "oxygen_bond_angstrom": 2.15, "share_of_its_oxygens_on_Si": 0.55, "share_of_its_oxygens_on_Hf": 0.55}}, "Si_O_Si_bridges": 41, "oxygens_on_one_Si": 13, "O_O_bonds": 0}, "structure_from_the_learned_potentials": {"cell_angstrom": [10.5, 10.5, 29.0], "elements": "O Si O Si O O O O O O Si O Si O O O O Si O Si O O O Si O O Si O O O O Si Si Si O O Si O Si O O O O O O O Si Si Si O Si O Si Si O Si O O O O Si O Si Si O O O O O O Si O O Hf O O Hf Hf Hf Hf O Hf O O Hf O Hf Hf Hf Hf O Hf O O O Hf O O Hf Hf O O O O O O O O O O O Hf Hf O O O O O Hf O Hf Hf O Hf Hf O O O Hf O O O O O O O Hf O O O O O O O O O Lu O O In O O In In In O O O In O O Lu In O", "tags": "01110011101001001010010001100110000011100011000111010000011110111111101121121222211212222111122112211222212212121121222121121112222112111112121111111111111111111111", "positions_angstrom": [[3.092, 1.121, 7.641], [0.728, 9.336, 10.345], [5.3, 5.75, 9.933], [6.272, 9.225, 11.108], [2.183, 6.984, 5.85], [3.866, 6.94, 7.89], [1.858, 2.091, 9.79], [10.173, 8.198, 9.826], [3.439, 1.736, 11.993], [9.058, 6.115, 8.559], [4.624, 0.759, 12.599], [5.565, 9.463, 7.483], [1.804, 0.98, 8.606], [0.305, 5.646, 10.448], [3.583, 2.873, 5.827], [0.832, 9.074, 6.488], [10.135, 0.018, 10.632], [8.568, 6.41, 7.049], [1.789, 9.999, 9.299], [7.041, 9.083, 8.044], [3.903, 4.361, 8.124], [7.836, 6.608, 18.098], [1.005, 6.893, 8.162], [4.42, 4.039, 6.61], [9.868, 6.897, 6.159], [5.566, 7.825, 11.479], [8.452, 9.691, 13.348], [9.535, 0.22, 5.48], [8.294, 2.97, 8.11], [0.708, 1.922, 12.138], [5.2, 10.422, 11.307], [8.001, 0.454, 6.013], [0.483, 0.132, 6.215], [3.167, 1.306, 6.036], [6.786, 10.088, 5.275], [8.024, 4.979, 6.426], [1.732, 5.507, 11.233], [6.534, 5.543, 12.535], [5.327, 5.396, 13.701], [7.524, 7.674, 7.291], [7.779, 2.079, 5.834], [0.487, 0.898, 7.662], [6.92, 9.062, 9.628], [7.626, 4.543, 16.133], [7.997, 10.326, 7.542], [5.934, 3.531, 6.816], [3.774, 6.914, 6.246], [7.812, 2.676, 9.635], [2.111, 2.386, 11.374], [1.557, 8.804, 11.574], [7.532, 3.424, 6.758], [4.205, 5.752, 12.509], [3.947, 5.738, 8.997], [5.308, 9.598, 5.886], [4.627, 8.132, 5.534], [0.841, 7.464, 6.638], [4.285, 0.281, 5.468], [6.37, 2.748, 10.099], [7.525, 9.505, 12.049], [1.953, 8.216, 16.065], [9.826, 1.245, 11.573], [4.343, 5.45, 5.782], [10.376, 6.694, 9.299], [5.428, 6.226, 11.48], [9.022, 2.324, 10.641], [1.487, 6.218, 12.699], [2.087, 3.976, 11.615], [2.796, 5.988, 10.115], [9.16, 0.765, 13.004], [1.712, 0.873, 5.404], [9.245, 4.233, 16.03], [5.228, 3.926, 14.386], [3.833, 3.146, 21.718], [6.566, 4.921, 18.092], [0.416, 9.766, 18.792], [9.033, 8.392, 23.673], [1.612, 8.309, 18.101], [10.33, 3.141, 23.301], [2.419, 8.394, 22.2], [5.082, 3.142, 23.302], [6.554, 10.142, 21.91], [6.715, 1.23, 18.213], [2.343, 3.106, 18.042], [9.082, 6.64, 21.715], [9.219, 10.287, 19.643], [9.033, 1.394, 23.672], [10.33, 6.641, 23.3], [10.331, 10.14, 23.302], [7.667, 1.391, 22.197], [1.476, 1.195, 18.341], [2.665, 8.368, 19.964], [3.964, 3.267, 19.452], [5.122, 1.538, 19.483], [9.082, 10.14, 21.715], [3.784, 8.394, 23.676], [3.963, 7.002, 16.213], [9.165, 2.863, 15.018], [3.784, 4.898, 23.677], [2.418, 4.894, 22.201], [4.109, 6.631, 19.634], [5.532, 10.031, 17.997], [0.974, 4.892, 23.723], [3.784, 1.395, 23.675], [9.034, 4.893, 23.674], [1.305, 6.643, 21.912], [7.503, 3.128, 18.333], [9.084, 3.142, 21.714], [6.227, 8.391, 23.721], [7.911, 1.365, 20.086], [6.555, 3.141, 21.912], [10.322, 1.652, 19.354], [5.081, 10.141, 23.302], [2.76, 10.228, 15.581], [5.246, 4.918, 19.739], [6.226, 1.391, 23.724], [4.376, 8.907, 15.888], [1.304, 3.142, 21.914], [1.305, 10.144, 21.913], [7.668, 4.891, 22.197], [8.06, 10.165, 18.062], [2.417, 1.393, 22.201], [9.156, 6.498, 19.625], [8.289, 8.405, 20.054], [7.667, 8.392, 22.198], [4.143, 10.123, 19.55], [2.709, 4.909, 20.055], [4.892, 3.744, 17.576], [3.833, 10.143, 21.717], [5.081, 6.641, 23.301], [6.554, 6.641, 21.91], [3.833, 6.644, 21.717], [7.835, 4.94, 20.03], [6.665, 1.545, 16.275], [0.976, 8.392, 23.725], [1.844, 2.976, 14.615], [2.69, 1.324, 20.034], [9.1, 3.252, 19.562], [5.302, 6.707, 17.749], [9.939, 3.932, 17.509], [0.976, 1.391, 23.725], [10.362, 4.801, 19.92], [6.226, 4.89, 23.723], [2.808, 6.569, 18.023], [2.831, 10.104, 17.95], [1.354, 10.3, 14.137], [5.878, 1.42, 13.453], [1.047, 8.325, 13.47], [10.142, 5.345, 15.291], [1.103, 0.89, 16.438], [1.266, 4.967, 18.371], [5.231, 8.339, 19.898], [7.652, 9.805, 14.701], [0.31, 1.55, 14.569], [3.611, 3.288, 15.898], [6.748, 8.371, 18.372], [3.947, 1.276, 15.951], [4.025, 10.249, 13.729], [5.321, 6.506, 14.845], [6.98, 2.839, 14.745], [2.905, 5.317, 15.625], [0.204, 6.928, 18.42], [5.741, 10.433, 15.202], [1.363, 4.911, 14.294], [9.588, 8.588, 13.362]]}, "structure_after_r2SCAN": {"cell_angstrom": [10.5, 10.5, 29.0], "elements": "O Si O Si O O O O O O Si O Si O O O O Si O Si O O O Si O O Si O O O O Si Si Si O O Si O Si O O O O O O O Si Si Si O Si O Si Si O Si O O O O Si O Si Si O O O O O O Si O O Hf O O Hf Hf Hf Hf O Hf O O Hf O Hf Hf Hf Hf O Hf O O O Hf O O Hf Hf O O O O O O O O O O O Hf Hf O O O O O Hf O Hf Hf O Hf Hf O O O Hf O O O O O O O Hf O O O O O O O O O Lu O O In O O In In In O O O In O O Lu In O", "tags": "01110011101001001010010001100110000011100011000111010000011110111111101121121222211212222111122112211222212212121121222121121112222112111112121111111111111111111111", "positions_angstrom": [[3.092, 1.121, 7.641], [0.714, 9.34, 10.33], [5.329, 5.767, 9.874], [6.243, 9.26, 11.065], [2.183, 6.984, 5.85], [3.866, 6.94, 7.89], [1.818, 2.136, 9.746], [10.14, 8.242, 9.758], [3.454, 1.822, 11.898], [9.058, 6.115, 8.559], [4.652, 0.84, 12.46], [5.565, 9.463, 7.483], [1.804, 0.98, 8.606], [0.29, 5.701, 10.45], [3.583, 2.873, 5.827], [0.832, 9.074, 6.488], [10.129, 0.034, 10.606], [8.568, 6.41, 7.049], [1.806, 10.017, 9.323], [7.041, 9.083, 8.044], [3.903, 4.361, 8.124], [7.95, 6.731, 17.848], [1.005, 6.893, 8.162], [4.42, 4.039, 6.61], [9.868, 6.897, 6.159], [5.524, 7.866, 11.431], [8.427, 9.72, 13.318], [9.535, 0.22, 5.48], [8.294, 2.97, 8.11], [0.696, 1.948, 12.089], [5.173, 10.465, 11.176], [8.001, 0.454, 6.013], [0.483, 0.132, 6.215], [3.167, 1.306, 6.036], [6.786, 10.088, 5.275], [8.024, 4.979, 6.426], [1.724, 5.563, 11.203], [6.593, 5.58, 12.412], [5.403, 5.422, 13.585], [7.524, 7.674, 7.291], [7.779, 2.079, 5.834], [0.487, 0.898, 7.662], [6.95, 9.052, 9.624], [7.697, 4.66, 15.908], [7.997, 10.326, 7.542], [5.934, 3.531, 6.816], [3.774, 6.914, 6.246], [7.784, 2.666, 9.616], [2.094, 2.437, 11.319], [1.498, 8.754, 11.559], [7.532, 3.424, 6.758], [4.248, 5.769, 12.438], [3.947, 5.738, 8.997], [5.308, 9.598, 5.886], [4.627, 8.132, 5.534], [0.841, 7.464, 6.638], [4.285, 0.281, 5.468], [6.337, 2.711, 10.056], [7.443, 9.576, 12.059], [1.973, 8.303, 15.842], [9.814, 1.256, 11.539], [4.343, 5.45, 5.782], [10.361, 6.726, 9.284], [5.454, 6.267, 11.405], [8.977, 2.33, 10.645], [1.544, 6.284, 12.655], [2.031, 4.021, 11.596], [2.805, 6.002, 10.099], [9.149, 0.78, 12.97], [1.712, 0.873, 5.404], [9.313, 4.375, 15.804], [5.295, 3.957, 14.258], [3.979, 3.277, 21.481], [6.684, 5.039, 17.856], [0.546, 9.88, 18.64], [9.18, 8.524, 23.435], [1.711, 8.43, 17.903], [10.477, 3.272, 23.064], [2.565, 8.525, 21.963], [5.229, 3.273, 23.065], [6.7, 10.273, 21.673], [6.842, 1.377, 18.001], [2.445, 3.211, 17.832], [9.229, 6.772, 21.478], [9.329, 10.418, 19.413], [9.179, 1.526, 23.435], [10.476, 6.772, 23.063], [10.478, 10.272, 23.064], [7.814, 1.523, 21.96], [1.589, 1.298, 18.144], [2.801, 8.487, 19.748], [4.085, 3.396, 19.237], [5.242, 1.652, 19.25], [9.229, 10.272, 21.478], [3.931, 8.526, 23.439], [4.04, 7.071, 16.007], [9.249, 2.997, 14.805], [3.93, 5.029, 23.44], [2.564, 5.026, 21.964], [4.25, 6.762, 19.409], [5.649, 10.176, 17.706], [1.121, 5.023, 23.486], [3.93, 1.526, 23.438], [9.18, 5.024, 23.436], [1.452, 6.775, 21.675], [7.632, 3.261, 18.113], [9.23, 3.273, 21.477], [6.373, 8.522, 23.484], [8.028, 1.496, 19.854], [6.702, 3.272, 21.675], [10.432, 1.775, 19.123], [5.228, 10.272, 23.065], [2.802, 10.308, 15.364], [5.371, 5.043, 19.525], [6.372, 1.522, 23.486], [4.409, 8.968, 15.709], [1.451, 3.273, 21.676], [1.451, 10.275, 21.675], [7.815, 5.023, 21.96], [8.183, 10.31, 17.825], [2.564, 1.524, 21.964], [9.262, 6.635, 19.385], [8.395, 8.534, 19.813], [7.814, 8.523, 21.96], [4.271, 10.248, 19.303], [2.829, 5.037, 19.816], [4.999, 3.861, 17.379], [3.979, 10.274, 21.48], [5.228, 6.772, 23.064], [6.7, 6.772, 21.673], [3.98, 6.776, 21.48], [7.964, 5.076, 19.792], [6.753, 1.703, 16.074], [1.122, 8.523, 23.488], [1.919, 2.991, 14.481], [2.824, 1.44, 19.809], [9.237, 3.388, 19.324], [5.406, 6.816, 17.522], [10.035, 4.073, 17.269], [1.122, 1.522, 23.488], [10.489, 4.934, 19.672], [6.372, 5.022, 23.486], [2.918, 6.708, 17.823], [2.936, 10.194, 17.736], [1.347, 10.344, 13.975], [5.924, 1.478, 13.297], [0.98, 8.314, 13.496], [10.202, 5.49, 15.055], [1.146, 0.945, 16.27], [1.388, 5.088, 18.117], [5.374, 8.481, 19.622], [7.686, 9.858, 14.706], [0.338, 1.606, 14.443], [3.686, 3.345, 15.745], [6.875, 8.506, 18.062], [3.99, 1.34, 15.834], [4.049, 10.349, 13.603], [5.434, 6.539, 14.716], [7.089, 2.913, 14.492], [2.953, 5.37, 15.496], [0.307, 7.055, 18.193], [5.77, 10.54, 15.123], [1.436, 4.906, 14.162], [9.518, 8.579, 13.285]]}, "run_times": ["melt and quench of 2 cells with the learned potential PET-MAD, 64 runs (164 atoms): 2,206 to 5,253 s each on 4 vCPUs (AMD EPYC, Intel Xeon).", "r²SCAN relaxation, 128 runs (164 atoms): 121 to 874 s each on 16 vCPUs (AMD EPYC, Intel Xeon).", "HSE06 single point, 4 runs (164 atoms): 380 to 559 s each on 16 vCPUs (AMD EPYC)."]}